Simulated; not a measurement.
{"series": "A molecule breaks one of a surface atom's bonds (the etchant: HCl; the proton's relay: none; the surface: Si(100)-(2×1), with one Br on each dimer atom; the site: 1; the atom's end groups at first: Br; the kind of bond: one to the solid; the earlier steps' gas: Br₂)", "what_changes": "the number of earlier steps on that atom", "about": "These values are gathered from the members' own records, and the series may have further members that aren't given here. A pair of members is compared in the methods that have both. The methods disagree on it if two put it in opposite orders, each by more than any stated margin, and it's otherwise too close to tell if one is within that margin. Signs are counted likewise. A percentage is null where the mean size is within the margin. Agreement between methods doesn't show that they're right.", "quantities": [{"quantity": "the barrier from the lowest earlier minimum on the surface to the saddle, in eV", "methods_and_checks": [{"for": ["0, (*Si)₂(*SiBr)SiBr, bond to *SiBr (a dimer bond)"], "about": "Plane-wave PAW DFT on slabs in VASP 6.6.1, with no zero-point terms. A learned potential proposed the structures, r²SCAN+rVV10 converged them, and any other method is a single point on those. Where 17 saddles from the same search were set against experiments, mostly for small molecules on silicon and metals, r²SCAN+rVV10's energy from the gas was off by 0.38 eV on average (70% of their mean size), and too low in 16. Against seven measured activation energies of eliminations from silanes, halodisilanes and germanes in the gas, r²SCAN+rVV10 with zero-point terms was off by 0.18 eV on average (8%), and missed our mark on the changes between like reactions (0.28 eV off, or about 100% of their mean size). On those molecules ωB97M-V (7%) and CCSD(T) (5%) met our marks. The highest step of one atom's removal didn't predict the measured activation energies of eight whole etches of Si and SiO₂, and missed our mark. Three of those, all by halogens or their atoms, had a stage for which no path to a stable product was found, and the other five were off by 0.8 eV on average (about 80%). These checks, and any counts of repeated searches, are from calculations in our DFT code, another code. The quickest 26 of 28 steps that were searched afresh in both codes had the same sort of outcome, though in one a search found only a part of the path. Their r²SCAN+rVV10 barriers and other energies differed by a mean 0.018 eV (under 2%), and by at most 0.05 eV but for two reaction energies (0.13 and 0.28 eV), whose searches probably found different products. The other 2 weren't compared. RPBE has no dispersion term, so can put a state that dispersion binds, as it does a large adsorbed molecule, far too high. The methods' agreement is therefore also counted without it. A value “on a cluster” is a hybrid's on the slab, corrected to the named method on a cluster that is cut from it, and so isn't independent of that hybrid's."}, {"for": ["1, (*Si)₂SiBr₂, bond to *Si (a back bond)"], "about": "Plane-wave PAW DFT on slabs in VASP 6.6.1, with no zero-point terms. A learned potential proposed the structures, r²SCAN+rVV10 converged them, and any other method is a single point on those. Where 17 saddles from the same search were set against experiments, mostly for small molecules on silicon and metals, r²SCAN+rVV10's energy from the gas was off by 0.38 eV on average (70% of their mean size), and too low in 16. Against seven measured activation energies of eliminations from silanes, halodisilanes and germanes in the gas, r²SCAN+rVV10 with zero-point terms was off by 0.18 eV on average (8%), and missed our mark on the changes between like reactions (0.28 eV off, or about 100% of their mean size). On those molecules ωB97M-V (7%) and CCSD(T) (5%) met our marks. The highest step of one atom's removal didn't predict the measured activation energies of eight whole etches of Si and SiO₂, and missed our mark. Three of those, all by halogens or their atoms, had a stage for which no path to a stable product was found, and the other five were off by 0.8 eV on average (about 80%). These checks, and any counts of repeated searches, are from calculations in our DFT code, another code. The quickest 26 of 28 steps that were searched afresh in both codes had the same sort of outcome, though in one a search found only a part of the path. Their r²SCAN+rVV10 barriers and other energies differed by a mean 0.018 eV (under 2%), and by at most 0.05 eV but for two reaction energies (0.13 and 0.28 eV), whose searches probably found different products. The other 2 weren't compared. RPBE has no dispersion term, so can put a state that dispersion binds, as it does a large adsorbed molecule, far too high. The methods' agreement is therefore also counted without it."}], "members": [{"member": "0, (*Si)₂(*SiBr)SiBr, bond to *SiBr (a dimer bond)", "r²SCAN+rVV10": 2.07, "HSE06-D3(BJ)": 2.17, "rev-vdW-DF2": 1.89, "RPBE": 2.71, "ωB97M-V on a cluster": 2.28}, {"member": "1, (*Si)₂SiBr₂, bond to *Si (a back bond)", "note": "Its own record lists a doubt. One of its site's halogens bridges two atoms. Its layer is crowded, and the value includes that strain or its relief.", "r²SCAN+rVV10": 2.1, "HSE06-D3(BJ)": 2.14, "rev-vdW-DF2": 1.9, "RPBE": 2.62}], "agreement": {"margin": 0.03, "all methods but RPBE and ωB97M-V on a cluster": {"on_each_member's_sign": {"agree": 2, "disagree": 0}, "on_each_pair's_order": {"agree": 0, "disagree": 0, "too_close_to_tell": 1}}, "all methods": {"on_each_member's_sign": {"agree": 2, "disagree": 0}, "on_each_pair's_order": {"agree": 0, "disagree": 0, "too_close_to_tell": 1}}, "HSE06-D3(BJ) against r²SCAN+rVV10": {"on_each_member's_sign": {"agree": 2, "disagree": 0}, "on_each_pair's_order": {"agree": 0, "disagree": 0, "too_close_to_tell": 1}, "mean_difference": 0.07, "mean_absolute_difference_as_percent_of_the_mean_size": 3.4, "mean_absolute_difference_in_changes_between_members_as_percent_of_their_mean_size": 200.0}, "rev-vdW-DF2 against r²SCAN+rVV10": {"on_each_member's_sign": {"agree": 2, "disagree": 0}, "on_each_pair's_order": {"agree": 0, "disagree": 0, "too_close_to_tell": 1}, "mean_difference": -0.19, "mean_absolute_difference_as_percent_of_the_mean_size": 9.1, "mean_absolute_difference_in_changes_between_members_as_percent_of_their_mean_size": 66.7}, "RPBE against r²SCAN+rVV10": {"on_each_member's_sign": {"agree": 2, "disagree": 0}, "on_each_pair's_order": {"agree": 0, "disagree": 0, "too_close_to_tell": 1}, "mean_difference": 0.58, "mean_absolute_difference_as_percent_of_the_mean_size": 27.8, "mean_absolute_difference_in_changes_between_members_as_percent_of_their_mean_size": 400.0}}}, {"quantity": "the largest rise on the whole way from the reactants to the products, any desorption included, in eV", "methods_and_checks": [{"for": ["0, (*Si)₂(*SiBr)SiBr, bond to *SiBr (a dimer bond)"], "about": "Plane-wave PAW DFT on slabs in VASP 6.6.1, with no zero-point terms. A learned potential proposed the structures, r²SCAN+rVV10 converged them, and any other method is a single point on those. Where 17 saddles from the same search were set against experiments, mostly for small molecules on silicon and metals, r²SCAN+rVV10's energy from the gas was off by 0.38 eV on average (70% of their mean size), and too low in 16. Against seven measured activation energies of eliminations from silanes, halodisilanes and germanes in the gas, r²SCAN+rVV10 with zero-point terms was off by 0.18 eV on average (8%), and missed our mark on the changes between like reactions (0.28 eV off, or about 100% of their mean size). On those molecules ωB97M-V (7%) and CCSD(T) (5%) met our marks. The highest step of one atom's removal didn't predict the measured activation energies of eight whole etches of Si and SiO₂, and missed our mark. Three of those, all by halogens or their atoms, had a stage for which no path to a stable product was found, and the other five were off by 0.8 eV on average (about 80%). These checks, and any counts of repeated searches, are from calculations in our DFT code, another code. The quickest 26 of 28 steps that were searched afresh in both codes had the same sort of outcome, though in one a search found only a part of the path. Their r²SCAN+rVV10 barriers and other energies differed by a mean 0.018 eV (under 2%), and by at most 0.05 eV but for two reaction energies (0.13 and 0.28 eV), whose searches probably found different products. The other 2 weren't compared. RPBE has no dispersion term, so can put a state that dispersion binds, as it does a large adsorbed molecule, far too high. The methods' agreement is therefore also counted without it. A value “on a cluster” is a hybrid's on the slab, corrected to the named method on a cluster that is cut from it, and so isn't independent of that hybrid's."}, {"for": ["1, (*Si)₂SiBr₂, bond to *Si (a back bond)"], "about": "Plane-wave PAW DFT on slabs in VASP 6.6.1, with no zero-point terms. A learned potential proposed the structures, r²SCAN+rVV10 converged them, and any other method is a single point on those. Where 17 saddles from the same search were set against experiments, mostly for small molecules on silicon and metals, r²SCAN+rVV10's energy from the gas was off by 0.38 eV on average (70% of their mean size), and too low in 16. Against seven measured activation energies of eliminations from silanes, halodisilanes and germanes in the gas, r²SCAN+rVV10 with zero-point terms was off by 0.18 eV on average (8%), and missed our mark on the changes between like reactions (0.28 eV off, or about 100% of their mean size). On those molecules ωB97M-V (7%) and CCSD(T) (5%) met our marks. The highest step of one atom's removal didn't predict the measured activation energies of eight whole etches of Si and SiO₂, and missed our mark. Three of those, all by halogens or their atoms, had a stage for which no path to a stable product was found, and the other five were off by 0.8 eV on average (about 80%). These checks, and any counts of repeated searches, are from calculations in our DFT code, another code. The quickest 26 of 28 steps that were searched afresh in both codes had the same sort of outcome, though in one a search found only a part of the path. Their r²SCAN+rVV10 barriers and other energies differed by a mean 0.018 eV (under 2%), and by at most 0.05 eV but for two reaction energies (0.13 and 0.28 eV), whose searches probably found different products. The other 2 weren't compared. RPBE has no dispersion term, so can put a state that dispersion binds, as it does a large adsorbed molecule, far too high. The methods' agreement is therefore also counted without it."}], "members": [{"member": "0, (*Si)₂(*SiBr)SiBr, bond to *SiBr (a dimer bond)", "r²SCAN+rVV10": 2.07, "HSE06-D3(BJ)": 2.17, "rev-vdW-DF2": 1.89, "RPBE": 2.74, "ωB97M-V on a cluster": 2.28}, {"member": "1, (*Si)₂SiBr₂, bond to *Si (a back bond)", "note": "Its own record lists a doubt. One of its site's halogens bridges two atoms. Its layer is crowded, and the value includes that strain or its relief.", "r²SCAN+rVV10": 2.1, "HSE06-D3(BJ)": 2.14, "rev-vdW-DF2": 1.9, "RPBE": 2.62}], "agreement": {"margin": 0.03, "all methods but RPBE and ωB97M-V on a cluster": {"on_each_member's_sign": {"agree": 2, "disagree": 0}, "on_each_pair's_order": {"agree": 0, "disagree": 0, "too_close_to_tell": 1}}, "all methods": {"on_each_member's_sign": {"agree": 2, "disagree": 0}, "on_each_pair's_order": {"agree": 0, "disagree": 0, "too_close_to_tell": 1}}, "HSE06-D3(BJ) against r²SCAN+rVV10": {"on_each_member's_sign": {"agree": 2, "disagree": 0}, "on_each_pair's_order": {"agree": 0, "disagree": 0, "too_close_to_tell": 1}, "mean_difference": 0.07, "mean_absolute_difference_as_percent_of_the_mean_size": 3.4, "mean_absolute_difference_in_changes_between_members_as_percent_of_their_mean_size": 200.0}, "rev-vdW-DF2 against r²SCAN+rVV10": {"on_each_member's_sign": {"agree": 2, "disagree": 0}, "on_each_pair's_order": {"agree": 0, "disagree": 0, "too_close_to_tell": 1}, "mean_difference": -0.19, "mean_absolute_difference_as_percent_of_the_mean_size": 9.1, "mean_absolute_difference_in_changes_between_members_as_percent_of_their_mean_size": 66.7}, "RPBE against r²SCAN+rVV10": {"on_each_member's_sign": {"agree": 2, "disagree": 0}, "on_each_pair's_order": {"agree": 0, "disagree": 0, "too_close_to_tell": 1}, "mean_difference": 0.595, "mean_absolute_difference_as_percent_of_the_mean_size": 28.5, "mean_absolute_difference_in_changes_between_members_as_percent_of_their_mean_size": 500.0}}}, {"quantity": "the saddle's energy from the gas, in eV", "methods_and_checks": [{"for": ["0, (*Si)₂(*SiBr)SiBr, bond to *SiBr (a dimer bond)"], "about": "Plane-wave PAW DFT on slabs in VASP 6.6.1, with no zero-point terms. A learned potential proposed the structures, r²SCAN+rVV10 converged them, and any other method is a single point on those. Where 17 saddles from the same search were set against experiments, mostly for small molecules on silicon and metals, r²SCAN+rVV10's energy from the gas was off by 0.38 eV on average (70% of their mean size), and too low in 16. Against seven measured activation energies of eliminations from silanes, halodisilanes and germanes in the gas, r²SCAN+rVV10 with zero-point terms was off by 0.18 eV on average (8%), and missed our mark on the changes between like reactions (0.28 eV off, or about 100% of their mean size). On those molecules ωB97M-V (7%) and CCSD(T) (5%) met our marks. The highest step of one atom's removal didn't predict the measured activation energies of eight whole etches of Si and SiO₂, and missed our mark. Three of those, all by halogens or their atoms, had a stage for which no path to a stable product was found, and the other five were off by 0.8 eV on average (about 80%). These checks, and any counts of repeated searches, are from calculations in our DFT code, another code. The quickest 26 of 28 steps that were searched afresh in both codes had the same sort of outcome, though in one a search found only a part of the path. Their r²SCAN+rVV10 barriers and other energies differed by a mean 0.018 eV (under 2%), and by at most 0.05 eV but for two reaction energies (0.13 and 0.28 eV), whose searches probably found different products. The other 2 weren't compared. RPBE has no dispersion term, so can put a state that dispersion binds, as it does a large adsorbed molecule, far too high. The methods' agreement is therefore also counted without it. A value “on a cluster” is a hybrid's on the slab, corrected to the named method on a cluster that is cut from it, and so isn't independent of that hybrid's."}, {"for": ["1, (*Si)₂SiBr₂, bond to *Si (a back bond)"], "about": "Plane-wave PAW DFT on slabs in VASP 6.6.1, with no zero-point terms. A learned potential proposed the structures, r²SCAN+rVV10 converged them, and any other method is a single point on those. Where 17 saddles from the same search were set against experiments, mostly for small molecules on silicon and metals, r²SCAN+rVV10's energy from the gas was off by 0.38 eV on average (70% of their mean size), and too low in 16. Against seven measured activation energies of eliminations from silanes, halodisilanes and germanes in the gas, r²SCAN+rVV10 with zero-point terms was off by 0.18 eV on average (8%), and missed our mark on the changes between like reactions (0.28 eV off, or about 100% of their mean size). On those molecules ωB97M-V (7%) and CCSD(T) (5%) met our marks. The highest step of one atom's removal didn't predict the measured activation energies of eight whole etches of Si and SiO₂, and missed our mark. Three of those, all by halogens or their atoms, had a stage for which no path to a stable product was found, and the other five were off by 0.8 eV on average (about 80%). These checks, and any counts of repeated searches, are from calculations in our DFT code, another code. The quickest 26 of 28 steps that were searched afresh in both codes had the same sort of outcome, though in one a search found only a part of the path. Their r²SCAN+rVV10 barriers and other energies differed by a mean 0.018 eV (under 2%), and by at most 0.05 eV but for two reaction energies (0.13 and 0.28 eV), whose searches probably found different products. The other 2 weren't compared. RPBE has no dispersion term, so can put a state that dispersion binds, as it does a large adsorbed molecule, far too high. The methods' agreement is therefore also counted without it."}], "members": [{"member": "0, (*Si)₂(*SiBr)SiBr, bond to *SiBr (a dimer bond)", "r²SCAN+rVV10": 1.87, "HSE06-D3(BJ)": 1.96, "rev-vdW-DF2": 1.71, "RPBE": 2.74, "ωB97M-V on a cluster": 2.09}, {"member": "1, (*Si)₂SiBr₂, bond to *Si (a back bond)", "note": "Its own record lists a doubt. One of its site's halogens bridges two atoms. Its layer is crowded, and the value includes that strain or its relief.", "r²SCAN+rVV10": 1.88, "HSE06-D3(BJ)": 1.91, "rev-vdW-DF2": 1.69, "RPBE": 2.64}], "agreement": {"margin": 0.03, "all methods but RPBE and ωB97M-V on a cluster": {"on_each_member's_sign": {"agree": 2, "disagree": 0}, "on_each_pair's_order": {"agree": 0, "disagree": 0, "too_close_to_tell": 1}}, "all methods": {"on_each_member's_sign": {"agree": 2, "disagree": 0}, "on_each_pair's_order": {"agree": 0, "disagree": 0, "too_close_to_tell": 1}}, "HSE06-D3(BJ) against r²SCAN+rVV10": {"on_each_member's_sign": {"agree": 2, "disagree": 0}, "on_each_pair's_order": {"agree": 0, "disagree": 0, "too_close_to_tell": 1}, "mean_difference": 0.06, "mean_absolute_difference_as_percent_of_the_mean_size": 3.2, "mean_absolute_difference_in_changes_between_members_as_percent_of_their_mean_size": null}, "rev-vdW-DF2 against r²SCAN+rVV10": {"on_each_member's_sign": {"agree": 2, "disagree": 0}, "on_each_pair's_order": {"agree": 0, "disagree": 0, "too_close_to_tell": 1}, "mean_difference": -0.175, "mean_absolute_difference_as_percent_of_the_mean_size": 9.3, "mean_absolute_difference_in_changes_between_members_as_percent_of_their_mean_size": null}, "RPBE against r²SCAN+rVV10": {"on_each_member's_sign": {"agree": 2, "disagree": 0}, "on_each_pair's_order": {"agree": 0, "disagree": 0, "too_close_to_tell": 1}, "mean_difference": 0.815, "mean_absolute_difference_as_percent_of_the_mean_size": 43.5, "mean_absolute_difference_in_changes_between_members_as_percent_of_their_mean_size": null}}}, {"quantity": "the adsorption energy, in eV", "methods_and_checks": [{"for": ["0, (*Si)₂(*SiBr)SiBr, bond to *SiBr (a dimer bond)"], "about": "Plane-wave PAW DFT on slabs in VASP 6.6.1, with no zero-point terms. A learned potential proposed the structures, r²SCAN+rVV10 converged them, and any other method is a single point on those. Where 17 saddles from the same search were set against experiments, mostly for small molecules on silicon and metals, r²SCAN+rVV10's energy from the gas was off by 0.38 eV on average (70% of their mean size), and too low in 16. Against seven measured activation energies of eliminations from silanes, halodisilanes and germanes in the gas, r²SCAN+rVV10 with zero-point terms was off by 0.18 eV on average (8%), and missed our mark on the changes between like reactions (0.28 eV off, or about 100% of their mean size). On those molecules ωB97M-V (7%) and CCSD(T) (5%) met our marks. The highest step of one atom's removal didn't predict the measured activation energies of eight whole etches of Si and SiO₂, and missed our mark. Three of those, all by halogens or their atoms, had a stage for which no path to a stable product was found, and the other five were off by 0.8 eV on average (about 80%). These checks, and any counts of repeated searches, are from calculations in our DFT code, another code. The quickest 26 of 28 steps that were searched afresh in both codes had the same sort of outcome, though in one a search found only a part of the path. Their r²SCAN+rVV10 barriers and other energies differed by a mean 0.018 eV (under 2%), and by at most 0.05 eV but for two reaction energies (0.13 and 0.28 eV), whose searches probably found different products. The other 2 weren't compared. RPBE has no dispersion term, so can put a state that dispersion binds, as it does a large adsorbed molecule, far too high. The methods' agreement is therefore also counted without it. A value “on a cluster” is a hybrid's on the slab, corrected to the named method on a cluster that is cut from it, and so isn't independent of that hybrid's."}, {"for": ["1, (*Si)₂SiBr₂, bond to *Si (a back bond)"], "about": "Plane-wave PAW DFT on slabs in VASP 6.6.1, with no zero-point terms. A learned potential proposed the structures, r²SCAN+rVV10 converged them, and any other method is a single point on those. Where 17 saddles from the same search were set against experiments, mostly for small molecules on silicon and metals, r²SCAN+rVV10's energy from the gas was off by 0.38 eV on average (70% of their mean size), and too low in 16. Against seven measured activation energies of eliminations from silanes, halodisilanes and germanes in the gas, r²SCAN+rVV10 with zero-point terms was off by 0.18 eV on average (8%), and missed our mark on the changes between like reactions (0.28 eV off, or about 100% of their mean size). On those molecules ωB97M-V (7%) and CCSD(T) (5%) met our marks. The highest step of one atom's removal didn't predict the measured activation energies of eight whole etches of Si and SiO₂, and missed our mark. Three of those, all by halogens or their atoms, had a stage for which no path to a stable product was found, and the other five were off by 0.8 eV on average (about 80%). These checks, and any counts of repeated searches, are from calculations in our DFT code, another code. The quickest 26 of 28 steps that were searched afresh in both codes had the same sort of outcome, though in one a search found only a part of the path. Their r²SCAN+rVV10 barriers and other energies differed by a mean 0.018 eV (under 2%), and by at most 0.05 eV but for two reaction energies (0.13 and 0.28 eV), whose searches probably found different products. The other 2 weren't compared. RPBE has no dispersion term, so can put a state that dispersion binds, as it does a large adsorbed molecule, far too high. The methods' agreement is therefore also counted without it."}], "members": [{"member": "0, (*Si)₂(*SiBr)SiBr, bond to *SiBr (a dimer bond)", "r²SCAN+rVV10": -0.2, "HSE06-D3(BJ)": -0.21, "rev-vdW-DF2": -0.18, "RPBE": 0.03, "ωB97M-V on a cluster": -0.19}, {"member": "1, (*Si)₂SiBr₂, bond to *Si (a back bond)", "note": "Its own record lists a doubt. One of its site's halogens bridges two atoms. Its layer is crowded, and the value includes that strain or its relief.", "r²SCAN+rVV10": -0.22, "HSE06-D3(BJ)": -0.23, "rev-vdW-DF2": -0.22, "RPBE": 0.02}], "agreement": {"margin": 0.03, "all methods but RPBE and ωB97M-V on a cluster": {"on_each_member's_sign": {"agree": 2, "disagree": 0}, "on_each_pair's_order": {"agree": 0, "disagree": 0, "too_close_to_tell": 1}}, "all methods": {"on_each_member's_sign": {"agree": 0, "disagree": 0, "too_close_to_tell": 2}, "on_each_pair's_order": {"agree": 0, "disagree": 0, "too_close_to_tell": 1}}, "HSE06-D3(BJ) against r²SCAN+rVV10": {"on_each_member's_sign": {"agree": 2, "disagree": 0}, "on_each_pair's_order": {"agree": 0, "disagree": 0, "too_close_to_tell": 1}, "mean_difference": -0.01, "mean_absolute_difference_as_percent_of_the_mean_size": 4.8, "mean_absolute_difference_in_changes_between_members_as_percent_of_their_mean_size": null}, "rev-vdW-DF2 against r²SCAN+rVV10": {"on_each_member's_sign": {"agree": 2, "disagree": 0}, "on_each_pair's_order": {"agree": 0, "disagree": 0, "too_close_to_tell": 1}, "mean_difference": 0.01, "mean_absolute_difference_as_percent_of_the_mean_size": 4.8, "mean_absolute_difference_in_changes_between_members_as_percent_of_their_mean_size": null}, "RPBE against r²SCAN+rVV10": {"on_each_member's_sign": {"agree": 0, "disagree": 0, "too_close_to_tell": 2}, "on_each_pair's_order": {"agree": 0, "disagree": 0, "too_close_to_tell": 1}, "mean_difference": 0.235, "mean_absolute_difference_as_percent_of_the_mean_size": 111.9, "mean_absolute_difference_in_changes_between_members_as_percent_of_their_mean_size": null}}}, {"quantity": "the reaction energy, in eV", "methods_and_checks": [{"for": ["0, (*Si)₂(*SiBr)SiBr, bond to *SiBr (a dimer bond)"], "about": "Plane-wave PAW DFT on slabs in VASP 6.6.1, with no zero-point terms. A learned potential proposed the structures, r²SCAN+rVV10 converged them, and any other method is a single point on those. Where 17 saddles from the same search were set against experiments, mostly for small molecules on silicon and metals, r²SCAN+rVV10's energy from the gas was off by 0.38 eV on average (70% of their mean size), and too low in 16. Against seven measured activation energies of eliminations from silanes, halodisilanes and germanes in the gas, r²SCAN+rVV10 with zero-point terms was off by 0.18 eV on average (8%), and missed our mark on the changes between like reactions (0.28 eV off, or about 100% of their mean size). On those molecules ωB97M-V (7%) and CCSD(T) (5%) met our marks. The highest step of one atom's removal didn't predict the measured activation energies of eight whole etches of Si and SiO₂, and missed our mark. Three of those, all by halogens or their atoms, had a stage for which no path to a stable product was found, and the other five were off by 0.8 eV on average (about 80%). These checks, and any counts of repeated searches, are from calculations in our DFT code, another code. The quickest 26 of 28 steps that were searched afresh in both codes had the same sort of outcome, though in one a search found only a part of the path. Their r²SCAN+rVV10 barriers and other energies differed by a mean 0.018 eV (under 2%), and by at most 0.05 eV but for two reaction energies (0.13 and 0.28 eV), whose searches probably found different products. The other 2 weren't compared. RPBE has no dispersion term, so can put a state that dispersion binds, as it does a large adsorbed molecule, far too high. The methods' agreement is therefore also counted without it. A value “on a cluster” is a hybrid's on the slab, corrected to the named method on a cluster that is cut from it, and so isn't independent of that hybrid's."}, {"for": ["1, (*Si)₂SiBr₂, bond to *Si (a back bond)"], "about": "Plane-wave PAW DFT on slabs in VASP 6.6.1, with no zero-point terms. A learned potential proposed the structures, r²SCAN+rVV10 converged them, and any other method is a single point on those. Where 17 saddles from the same search were set against experiments, mostly for small molecules on silicon and metals, r²SCAN+rVV10's energy from the gas was off by 0.38 eV on average (70% of their mean size), and too low in 16. Against seven measured activation energies of eliminations from silanes, halodisilanes and germanes in the gas, r²SCAN+rVV10 with zero-point terms was off by 0.18 eV on average (8%), and missed our mark on the changes between like reactions (0.28 eV off, or about 100% of their mean size). On those molecules ωB97M-V (7%) and CCSD(T) (5%) met our marks. The highest step of one atom's removal didn't predict the measured activation energies of eight whole etches of Si and SiO₂, and missed our mark. Three of those, all by halogens or their atoms, had a stage for which no path to a stable product was found, and the other five were off by 0.8 eV on average (about 80%). These checks, and any counts of repeated searches, are from calculations in our DFT code, another code. The quickest 26 of 28 steps that were searched afresh in both codes had the same sort of outcome, though in one a search found only a part of the path. Their r²SCAN+rVV10 barriers and other energies differed by a mean 0.018 eV (under 2%), and by at most 0.05 eV but for two reaction energies (0.13 and 0.28 eV), whose searches probably found different products. The other 2 weren't compared. RPBE has no dispersion term, so can put a state that dispersion binds, as it does a large adsorbed molecule, far too high. The methods' agreement is therefore also counted without it."}], "members": [{"member": "0, (*Si)₂(*SiBr)SiBr, bond to *SiBr (a dimer bond)", "note": "It's to the lowest product found. The path's own is +0.43 eV in r²SCAN+rVV10. ", "r²SCAN+rVV10": 0.11, "HSE06-D3(BJ)": 0.08, "rev-vdW-DF2": 0.11, "RPBE": 1.14}, {"member": "1, (*Si)₂SiBr₂, bond to *Si (a back bond)", "note": "Its own record lists a doubt. One of its site's halogens bridges two atoms. Its layer is crowded, and the value includes that strain or its relief. It's to the lowest product found, which is at another bond or site than the path. The path's own is +0.26 eV in r²SCAN+rVV10.", "r²SCAN+rVV10": -0.67, "HSE06-D3(BJ)": -0.65, "rev-vdW-DF2": -0.55, "RPBE": 0.16}], "agreement": {"margin": 0.03, "all methods but RPBE": {"on_each_member's_sign": {"agree": 2, "disagree": 0}, "on_each_pair's_order": {"agree": 1, "disagree": 0}}, "all methods": {"on_each_member's_sign": {"agree": 1, "disagree": 1}, "on_each_pair's_order": {"agree": 1, "disagree": 0}}, "HSE06-D3(BJ) against r²SCAN+rVV10": {"on_each_member's_sign": {"agree": 2, "disagree": 0}, "on_each_pair's_order": {"agree": 1, "disagree": 0}, "mean_difference": -0.005, "mean_absolute_difference_as_percent_of_the_mean_size": 6.4, "mean_absolute_difference_in_changes_between_members_as_percent_of_their_mean_size": 6.4}, "rev-vdW-DF2 against r²SCAN+rVV10": {"on_each_member's_sign": {"agree": 2, "disagree": 0}, "on_each_pair's_order": {"agree": 1, "disagree": 0}, "mean_difference": 0.06, "mean_absolute_difference_as_percent_of_the_mean_size": 15.4, "mean_absolute_difference_in_changes_between_members_as_percent_of_their_mean_size": 15.4}, "RPBE against r²SCAN+rVV10": {"on_each_member's_sign": {"agree": 1, "disagree": 1}, "on_each_pair's_order": {"agree": 1, "disagree": 0}, "mean_difference": 0.93, "mean_absolute_difference_as_percent_of_the_mean_size": 238.5, "mean_absolute_difference_in_changes_between_members_as_percent_of_their_mean_size": 25.6}}}]}